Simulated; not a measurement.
{"formula": "Sr2CaAl", "space_group": "P4/mmm", "property": "Bader charges", "method": {"name": "r²SCAN, with Bader's analysis of the density", "program": "our DFT code", "known_error": "In our tests on over 100 crystals, our DFT code's and VASP's mean charges of an element differed by 0.01 e in the median, and by about 0.3 e at most, in perchlorates, where our DFT code's match a calculation with all the electrons."}, "notes": ["A Bader charge is not an oxidation state: in a salt it's usually smaller, and in an alloy it also counts how the atoms share the space.", "Our own script averages the atoms' charges, and gives any maximum of the density on a bond between two like atoms of a non-metal or metalloid to those atoms.", "Electrons between the atoms, as in an electride, count as an atom's unless the density has a maximum there."], "values": {"mean_charges_e": {"Sr": 1.12, "Ca": -0.34, "Al": -1.91}, "mean_basin_volumes_Å3": {"Sr": 26.1, "Ca": 55.2, "Al": 52.2}}, "structure": {"cell": {"a": 3.993, "c": 10.017}, "sites": [["Sr", "2g", 0, 0, 0.3085], ["Ca", "1c", 0.5, 0.5, 0], ["Al", "1d", 0.5, 0.5, 0.5]], "relaxed_in": "r²SCAN", "starting_structure": "a calculated one from the Alexandria database"}, "ground_state": {"method": "r²SCAN", "program": "our DFT code", "energy_above_hull_meV_per_atom": 80, "magnetic_order": "none"}, "run_times": {"this_property": ["Our DFT code, r²SCAN single point with Bader charges (4 atoms, 1,352 k-points): 16 s on 4 vCPUs (Intel Xeon)."]}}